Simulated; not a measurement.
{"formula": "InV2O6", "space_group": "P-1", "property": "surface energy and band edges", "of": {"face": "(1 0 0)", "termination": "2 O, with 2 V at 1.71 Å beneath it as cut"}, "method": {"name": "r²SCAN+U (U = 1 eV on V) on a slab", "program": "dft"}, "notes": ["The cut isn't flat, but goes round some atoms.", "The cut breaks 8.8 In–O (2.13 to 2.17 Å) and 8.8 V–O (2.20 to 2.30 Å) bonds per nm², for the two new faces together.", "In the slab, the orbitals that have a U started from the crystal's own filling. The free atoms were slightly shaken. The outer ions' other fillings weren't searched, and one may lie lower.", "The slab is bare and stoichiometric. A learned potential (PET-OMat) chose its cut and starting positions, from which r²SCAN+U relaxed it.", "The remaining notes are on the crystal's structure and ground state.", "r²SCAN+U can choose the wrong magnetic order, or give one to a crystal that really has none.", "A U can give moments to a compound with one d electron that really has none, as it does the metal SrVO₃, and VO₂, whose ions really pair.", "With a U, an order of the d orbitals can distort a crystal far more than it really does."], "caution": "Some of these results are doubtful; see the notes after them.", "values": {"surface_energy_J_per_m2": null, "ionisation_energy_eV": null, "electron_affinity_eV": null}, "structure": {"cell": {"a": 5.045, "b": 6.643, "c": 7.137, "alpha": 105.61, "beta": 110.63, "gamma": 99.75}, "sites": [["In", "1a", 0, 0, 0], ["In", "1b", 0, 0, 0.5], ["V", "2i", 0.2652, 0.6351, 0.2247], ["V", "2i", 0.2727, 0.6261, 0.7238], ["O", "2i", 0.1616, 0.5759, 0.426], ["O", "2i", 0.1704, 0.5758, 0.9441], ["O", "2i", 0.1771, 0.8845, 0.7637], ["O", "2i", 0.2101, 0.89, 0.275], ["O", "2i", 0.3481, 0.2989, 0.1612], ["O", "2i", 0.3545, 0.3047, 0.6649]], "relaxed_in": "r²SCAN+U (U = 1 eV on V)", "starting_structure": "a calculated one from the Alexandria database", "slab": {"atoms": 108, "thickness_A": 13.5, "surface_cell": {"a": 6.64, "b": 14.03, "gamma": 101.5}}}, "ground_state": {"method": "r²SCAN+U", "program": "dft", "energy_above_hull_meV_per_atom": 34, "magnetic_order": "antiferromagnetic", "kind_of_order_is_decided_in_this_method": false}, "notes_on_the_results": {"notes": ["The slab, or the cell that it's set against, may not have kept the crystal's state of spins and orbitals. More than 3.5 Å below the face, neighbouring atoms move 0.5 Å against each other as the slab relaxes, so it may no longer be a piece of this crystal. So its figures are unreliable, and none is given as a value.", "The remaining notes are on the crystal's structure and ground state.", "The crystal's relaxation began in space group C2/m with 9 atoms in the primitive cell, and didn't keep that symmetry.", "Against the structure on which the magnetic orders were first compared, the lowest one's relaxation shifts atoms by up to 0.09 Å."], "on_the_method": {"known_error": "None applies, since it gives no value."}}, "run_times": {"this_property": ["The learned potential PET-OMat, first guess at the structure, which DFT may not use (36 atoms): 15 s on 4 vCPUs (AMD EPYC).", "The learned potential PET-OMat, screening and relaxations of candidate slabs, 5 runs: from 10 s (at most 96 atoms) to 11 min (at most 200 atoms, 12 faces) on 16 vCPUs, summing to 22 min.", "r²SCAN+U relaxation in a fixed cell, 7 runs (spin-polarised): from 97 s (36 atoms, 80 k-points, 8 steps) to 8.5 min (72 atoms, 10 k-points, cell with vacuum, 22 steps) on 16 vCPUs (AMD EPYC), summing to 32 min.", "r²SCAN+U relaxation in a fixed cell (216 atoms, 6 k-points, spin-polarised, cell with vacuum, 8 steps): 17 min on 32 vCPUs (Intel Xeon).", "r²SCAN+U single point, 10 runs (spin-polarised): from 19 s (36 atoms, 108 k-points) to 7.2 min (216 atoms, 8 k-points, cell with vacuum) on 16 vCPUs (AMD EPYC), summing to 19 min.", "r²SCAN+U single point with band energies, 4 runs (spin-polarised): from 8 s (36 atoms, 24 k-points, bands at 1 k-point) to 43 min (216 atoms, 8 k-points, bands at 17 k-points, cell with vacuum) on 16 vCPUs, summing to 50 min.", "HSE06 single point with band energies (36 atoms, 24 k-points, bands at 6 k-points, spin-polarised): 94 s on 16 vCPUs (AMD EPYC).", "HSE06 single point, 2 runs (spin-polarised, cell with vacuum): 3.0 h (72 atoms, 8 k-points) and 5.8 h (144 atoms, 4 k-points) on 32 vCPUs (Intel Xeon).", "Together these used 324 vCPU-hours.", "These runs were for 3 cuts of its faces together."]}}